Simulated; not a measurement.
{"formula": "Cu3(PO4)F3", "space_group": "R3", "property": "phonon spectrum", "method": {"name": "harmonic phonons by finite displacements in r²SCAN", "program": "The DFT code for the forces and phonopy 4.13 for the interpolation, with our own scripts for the force constants and sums", "known_error": "In our tests of r²SCAN on magnetic insulators, mostly with a U, the highest optical frequency at Γ, without any longitudinal shift, was typically 1% from the measured one and at worst 35% (17 crystals), and the entropy, which lacks the spins' part, up to 22% too low (4)."}, "notes": ["The force constants are from frozen waves at 4 distinct wavevectors, on a superlattice that is at least 8 Å across.", "The LO–TO splitting is from Born charges and ε∞ found by perturbation theory with PBEsol+U, on the crystal as relaxed in PBEsol+U, with a U of 7 eV on Cu, so the longitudinal modes and the highest frequency are less sure than the rest.", "The optical frequencies at Γ are without the shift of the longitudinal modes.", "The sums over the modes are given whether or not the crystal survives to each temperature, and leave out anharmonicity, thermal expansion and the spins' part.", "An instability between the calculated wavevectors could be missed, as could a weak one to a uniform strain.", "The Debye temperature is that of a Debye spectrum with the same mean frequency, and can lie far from the usual one, which rests on the sound waves.", "The dispersion's lines are in the reciprocal axes of the conventional cell, and run from Γ up to the wave that doubles the primitive cell. A point with * is interpolated, which is least sure for the lowest branches, and can make a real mode imaginary. At ζ = 0 the longitudinal modes have their shift for that direction. On a superlattice under 10 Å across, a low mode with * can be off by half or more, as one was in our test of HfVGe. Here the interpolation may well make the lowest modes too soft.", "Wavevectors q are in the reciprocal axes of the conventional cell. After ≡ comes the shortest equivalent one.", "The remaining notes are on the crystal's structure and ground state.", "r²SCAN can choose the wrong magnetic order, or give one to a crystal that really has none."], "caution": "Some of these results are doubtful; see the notes after them.", "values": {"has_imaginary_modes": null, "highest_frequency_cm-1": 1058, "optical_frequencies_at_gamma_cm-1": [67, 67, 85, 114, 114, 123, 177, 189, 189, 204, 204, 239, 315, 315, 322, 351, 351, 410, 442, 442, 523, 563, 563, 588, 615, 615, 847, 948, 1034, 1034], "highest_longitudinal_frequency_at_gamma_cm-1": 1058, "frequencies_at_zone_boundary_cm-1": {"q = (0, 1/2, 1) ≡ (1/2, 1/2, 0)": [12, 46, 61, 70, 92, 94, 116, 122, 136, 166, 179, 185, 203, 207, 240, 296, 313, 322, 356, 371, 421, 440, 458, 513, 558, 580, 593, 623, 628, 846, 948, 1038, 1058], "q = (1/2, 0, 1/2)": [38, 62, 69, 83, 84, 103, 111, 136, 142, 163, 177, 186, 196, 217, 219, 286, 297, 326, 343, 351, 429, 463, 467, 527, 532, 573, 609, 619, 623, 877, 982, 1034, 1038], "q = (0, 0, 3/2) ≡ (0, 1, 1/2)": [45, 45, 63, 78, 78, 104, 123, 123, 149, 163, 195, 195, 204, 208, 208, 291, 291, 322, 349, 349, 422, 465, 465, 530, 530, 571, 604, 625, 625, 873, 969, 1038, 1038]}, "dispersion_cm-1": {"(ζ, 0, 0)": {"ζ = 0": [0, 0, 0, 67, 69, 85, 114, 118, 123, 177, 189, 193, 204, 209, 239, 315, 323, 328, 351, 354, 410, 442, 457, 523, 563, 583, 588, 615, 637, 847, 948, 1034, 1058], "ζ = 3/4*": [37, 49, 61, 71, 83, 98, 107, 121, 139, 169, 181, 187, 197, 210, 241, 296, 310, 324, 358, 369, 423, 442, 454, 517, 553, 578, 595, 622, 628, 846, 948, 1042, 1055], "ζ = 3/2": [12, 46, 61, 70, 92, 94, 116, 122, 136, 166, 179, 185, 203, 207, 240, 296, 313, 322, 356, 371, 421, 440, 458, 513, 558, 580, 593, 623, 628, 846, 948, 1038, 1058]}, "(ζ, ζ, 0)": {"ζ = 0": [0, 0, 0, 67, 69, 85, 114, 118, 123, 177, 189, 193, 204, 209, 239, 315, 323, 328, 351, 354, 410, 442, 457, 523, 563, 583, 588, 615, 637, 847, 948, 1034, 1058], "ζ = 1/3*": [15, 41, 59, 68, 83, 91, 111, 122, 130, 174, 182, 187, 203, 207, 240, 299, 317, 322, 356, 368, 417, 441, 458, 515, 559, 580, 592, 620, 631, 846, 948, 1037, 1058], "ζ = 1/2": [12, 46, 61, 70, 92, 94, 116, 122, 136, 166, 179, 185, 203, 207, 240, 296, 313, 322, 356, 371, 421, 440, 458, 513, 558, 580, 593, 623, 628, 846, 948, 1038, 1058]}, "(0, 0, ζ)": {"ζ = 0": [0, 0, 0, 67, 67, 88, 114, 114, 136, 189, 189, 193, 204, 204, 249, 315, 315, 324, 351, 351, 412, 442, 442, 530, 563, 563, 615, 615, 628, 877, 998, 1034, 1034], "ζ = 3/4*": [30, 48, 54, 70, 88, 93, 118, 130, 150, 169, 178, 187, 196, 212, 232, 295, 309, 329, 344, 353, 422, 444, 475, 519, 556, 566, 597, 613, 632, 866, 966, 1041, 1043], "ζ = 3/2": [45, 45, 63, 78, 78, 104, 123, 123, 149, 163, 195, 195, 204, 208, 208, 291, 291, 322, 349, 349, 422, 465, 465, 530, 530, 571, 604, 625, 625, 873, 969, 1038, 1038]}}, "density_of_states": {"bin_width_cm-1": 100, "percent_of_modes": [18, 21, 11, 11, 9, 10, 8, 0, 3, 3, 6]}, "mean_frequency_cm-1": 374, "mean_frequency_by_element_cm-1": {"Cu": 195, "P": 611, "O": 508, "F": 295}, "debye_temperature_of_the_mean_frequency_K": 717, "widest_gap_cm-1": 209, "branch_groups": [{"branches": 15, "range_cm-1": [0, 249], "kinetic_energy_percent": {"Cu": 44, "F": 31, "O": 20}}, {"branches": 5, "range_cm-1": [282, 371], "kinetic_energy_percent": {"O": 35, "F": 33, "Cu": 28}}, {"branches": 3, "range_cm-1": [410, 478], "kinetic_energy_percent": {"O": 67, "P": 13, "Cu": 13}}, {"branches": 6, "range_cm-1": [513, 637], "kinetic_energy_percent": {"O": 43, "F": 40, "Cu": 10}}, {"branches": 1, "range_cm-1": [846, 879], "kinetic_energy_percent": {"O": 83, "P": 17}}, {"branches": 1, "range_cm-1": [948, 998], "kinetic_energy_percent": {"O": 74, "P": 25}}, {"branches": 2, "range_cm-1": [1033, 1058], "kinetic_energy_percent": {"O": 58, "P": 42}}], "zero_point_energy_meV_per_atom": 69.5, "vibrational_free_energy_meV_per_atom": {"50 K": 69, "100 K": 66, "200 K": 54, "298 K": 33, "600 K": -64, "1000 K": -246}, "vibrational_entropy_J_per_K_mol_atoms": {"50 K": 3.0, "100 K": 7.8, "200 K": 16.3, "298 K": 23.1, "600 K": 37.7, "1000 K": 49.7}, "isochoric_heat_capacity_J_per_K_mol_atoms": {"50 K": 4.7, "100 K": 9.4, "200 K": 15.3, "298 K": 18.6, "600 K": 22.7, "1000 K": 24.0}, "isochoric_specific_heat_at_298_K_J_per_g_K": 0.598, "mean_on_site_force_constant_N_per_m": {"Cu": 229, "P": 926, "O": 328, "F": 134}, "rms_displacement_along_one_axis_at_298_K_Å": null, "rms_displacement_along_one_axis_at_0_K_Å": null, "rms_displacement_by_axis_at_298_K_Å": null}, "structure": {"cell": {"a": 11.045, "c": 4.484}, "sites": [["Cu", "9b", 0.0329, 0.187, 0], ["P", "3a", 0, 0, 0.5496], ["O", "3a", 0, 0, 0.1938], ["O", "9b", 0.0408, 0.8932, 0.6586], ["F", "9b", 0.1311, 0.3833, 0.9486]], "relaxed_in": "r²SCAN", "starting_structure": "a calculated one from the Open Quantum Materials Database"}, "ground_state": {"method": "r²SCAN", "program": "dft", "energy_above_hull_meV_per_atom": 127, "magnetic_order": "antiferromagnetic"}, "notes_on_the_results": {"notes": ["No mode is imaginary at the wavevectors that were calculated. Between them the interpolation dips to 9i cm⁻¹ in a few modes, which is probably its own error.", "The mode of 12 cm⁻¹ at q = (0, 1/2, 1) ≡ (1/2, 1/2, 0) is within the calculation's noise of zero, and so might be imaginary.", "The zone's boundary is listed only where a wave doubles the cell. The softest mode there has 44% of its kinetic energy on Cu, 38% on F and 13% on O, and moves the atoms mostly perpendicular to c. F moves furthest.", "The displacements are unsettled and may be far off, and the sums at 50 to 200 K are less sure than the rest, since they rest on the longest waves, which the interpolation makes too soft.", "The forces are those of its calculated antiferromagnetic order at 0 K.", "The remaining notes are on the crystal's structure and ground state.", "Without a U, the gap in r²SCAN of a compound with moments on an open d shell can be several times too narrow."]}, "run_times": {"this_property": ["r²SCAN single point, 100 runs (spin-polarised): from 27 s (22 atoms, 108 k-points) to 5.7 min (44 atoms, 54 k-points) on 16 vCPUs, summing to 3.2 h.", "PBEsol+U single point, 4 runs (22 atoms, spin-polarised): from 13 s (3×3×3 k-mesh, light settings) to 22 s (28 k-points) on 4 vCPUs (Intel Xeon), summing to 64 s.", "PBEsol+U single point (22 atoms, 162 k-points, spin-polarised): 19 s on 16 vCPUs (AMD EPYC).", "PBEsol+U search for the lowest filling of the orbitals, 2 runs (22 atoms, 2×2×2 k-mesh, spin-polarised, light settings): 10 to 17 s each on 4 vCPUs (Intel Xeon).", "PBEsol+U relaxation (22 atoms, 28 k-points, spin-polarised, 7 steps): 17 s on 16 vCPUs (Intel Xeon).", "PBEsol+U single point with band energies, 3 runs (22 atoms, 162 k-points, spin-polarised): from 20 s (bands at 47 k-points) to 43 s (bands at 29 k-points) on 16 vCPUs, summing to 88 s.", "PBEsol+U DFPT permittivity and Born charges with their ground state (22 atoms, 54 k-points, further k-points of its own for the field's response, spin-polarised): 21 s on 16 vCPUs (AMD EPYC).", "phonopy, phonon spectrum and thermal properties from given force constants (11 atoms): 6 s on 4 vCPUs (AMD EPYC).", "phonopy, phonon density of states from given force constants (11 atoms): 4 s on 4 vCPUs (AMD EPYC).", "phonopy, phonon dispersion from given force constants (11 atoms): 1 s on 4 vCPUs (AMD EPYC).", "Together these used 52 vCPU-hours."]}}